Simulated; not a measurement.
{"formula": "Y2AuAl3", "space_group": "Cm", "property": "relaxed structure and formation energy", "method": {"name": "r²SCAN", "program": "our DFT code", "known_error": "On alloys and other crystals with few anions or none in our tests, it missed measured formation enthalpies by 0.05 eV per atom and volumes by 1.5% on average. Its competing phases and elements may have used one too. Put on one zero, their energies agreed within 0.13 meV per atom in nine of ten, but about one magnetic run in fifty ended in another state."}, "notes": ["A learned potential took the relaxation's first steps, and DFT finished it. No distortion of lower symmetry was looked for, except any that an order of spins or orbitals brings, so the crystal may be unstable against one.", "The hull is built from a list of measured and predicted phases of these elements, in the same method. Most of those were relaxed by a learned potential and then loosely by DFT, which in a few left the potential's cell as it was.", "In our tests the cohesive energies of 22 transition metals missed by 0.4 eV per atom on average, and a compound carries its elements' errors in proportion.", "The states at the Fermi level are averaged over about 0.1 eV.", "A label such as Y1 counts that element's sites, in the structure's order.", "The formation energy is relative to hcp Y (ferromagnetic in r²SCAN, unlike the real metal; the moments lower it by about 40 meV per atom), fcc Au and fcc Al.", "Our list of phases has no other structure of this formula, so none was compared."], "caution": "Some of these results are doubtful; see the notes after them.", "values": {"formation_energy_eV_per_atom": -0.701, "energy_above_hull_meV_per_atom": 32, "cohesive_energy_eV_per_atom": 4.44, "band_gap_eV": 0.0, "states_at_fermi_level_per_eV_per_atom": 0.47, "unenhanced_sommerfeld_coefficient_mJ_per_K2_per_mol_of_atoms": 1.1, "density_g_per_cm3": 6.0, "volume_Å3_per_atom": 21.03, "magnetic_order": "ferromagnetic", "kind_of_order_is_decided_in_this_method": true, "net_moment_μB_per_formula_unit": 0.52, "formation_energy_with_spin_orbit_eV_per_atom": -0.717, "band_gap_with_spin_orbit_eV": 0.0, "states_at_fermi_level_with_spin_orbit_per_eV_per_atom": 0.47, "dimensions_of_bonding": 3, "is_polar": true, "nearest_neighbours_Å": {"Au–Al": 2.59, "Al–Al": 2.65, "Y–Al": 3.09, "Y–Au": 3.1}, "neighbours": {"Y1": "9 Al at 3.09 to 3.29 Å, 3 Au (1 at 3.26 and 2 at 3.29 Å) and 2 Y at 3.64 and 3.69 Å", "Y2": "3 Au (1 at 3.10 and 2 at 3.12 Å), 9 Al at 3.12 to 3.41 Å and 2 Y at 3.64 and 3.69 Å", "Au": "4 Al (2 at 2.59, 1 at 2.61 and 1 at 2.84 Å) and 6 Y at 3.10 to 3.29 Å", "Al1": "3 Al (2 at 2.65 and 1 at 2.68 Å), 1 Au at 2.84 Å and 6 Y at 3.12 to 3.29 Å", "Al2": "1 Au at 2.61 Å, 3 Al (2 at 2.65 and 1 at 2.90 Å) and 6 Y at 3.09 to 3.41 Å", "Al3": "2 Au at 2.59 Å, 2 Al at 2.68 and 2.90 Å and 6 Y at 3.11 to 3.30 Å"}, "lowest_mixture_of_other_formulas": [{"formula": "YAl2", "space_group": "Fd-3m", "share_of_atoms": 0.5, "formation_energy_eV_per_atom": -0.581, "structure_is_from": "the Materials Project"}, {"formula": "YAuAl", "space_group": "Pnma", "share_of_atoms": 0.5, "formation_energy_eV_per_atom": -0.885, "structure_is_from": "the Materials Project"}], "energy_above_that_mixture_meV_per_atom": 32}, "structure": {"cell": {"a": 10.507, "b": 4.499, "c": 7.217, "beta": 132.28}, "sites": [["Y", "2a", 0, 0, 0], ["Y", "2a", 0.0835, 0, 0.5855], ["Au", "2a", 0.3721, 0, 0.572], ["Al", "2a", 0.3755, 0, 0.1817], ["Al", "2a", 0.6951, 0, 0.9863], ["Al", "2a", 0.7063, 0, 0.3986]], "relaxed_in": "r²SCAN", "before_relaxation": {"source": "a calculated one from the Alexandria database", "space_group": "Cm", "cell": {"a": 10.525, "b": 4.524, "c": 7.218, "beta": 132.12}, "sites": [["Y", "2a", 0, 0, 0], ["Y", "2a", 0.0839, 0, 0.5863], ["Au", "2a", 0.3721, 0, 0.5735], ["Al", "2a", 0.3759, 0, 0.1815], ["Al", "2a", 0.6964, 0, 0.9878], ["Al", "2a", 0.705, 0, 0.3984]]}}, "notes_on_the_results": {"notes": ["The values with spin–orbit coupling rest on a further run, with no atom moved and the spins started along c. All the others leave it out. In our tests on six compounds, our DFT code and VASP differed by 0.01 eV per atom on average in the coupling's effect on the formation energy. The coupling's change in the states at the Fermi level is only rough, above all near a band's edge, since its tetrahedra aren't corrected for the bands' curvature.", "A first run with spin–orbit coupling lost most or all of the spin moments, or their order. So the values with the coupling are from a repeat from larger moments, which ended with a free energy 0.8 meV per atom lower. The first runs, with the coupling and without it, were on our DFT code, and the repeats on 0.2.0.", "The relaxed crystal is itself among the listed phases, one from Alexandria.", "DFT often gives a metal weak moments that the real one lacks, so this one's may not be real."]}, "run_times": {"relaxation_and_ground_state": ["The learned potential PET-MAD, first guess at the structure, which DFT may not use (6 atoms): 10 s on 4 vCPUs (Intel Xeon).", "Our DFT code, r²SCAN single point, 7 runs (6 atoms): from 9 s (256 k-points, light settings) to 52 s (256 k-points, spin-polarised, light settings) on 4 vCPUs (AMD EPYC), summing to 3.4 min.", "Our DFT code, r²SCAN single point, 5 runs (spin-polarised): from 21 s to 38 s (both of those: 12 atoms, 128 k-points, light settings) on 16 vCPUs (AMD EPYC), summing to 2.7 min.", "Our DFT code, r²SCAN relaxation, 3 runs (6 atoms): from 11 s (320 k-points, 4 steps) to 22 s (320 k-points, spin-polarised, 5 steps) on 16 vCPUs (AMD EPYC), summing to 54 s.", "Our DFT code, r²SCAN single point with band energies (6 atoms, 768 k-points, bands at 468 k-points, spin-polarised): 48 s on 16 vCPUs (AMD EPYC).", "Our DFT code, r²SCAN single point with density of states (6 atoms, 196 k-points, 1,568-point k-mesh for the density of states, spin-polarised): 19 s on 16 vCPUs (AMD EPYC).", "Our DFT code, r²SCAN+SOC single point with density of states (6 atoms, 196 k-points, 1,568-point k-mesh for the density of states): 2.1 min on 16 vCPUs (AMD EPYC).", "Our DFT code, r²SCAN+SOC single point with density of states (6 atoms, 196 k-points, 1,568-point k-mesh for the density of states): 13 min on 4 vCPUs (Intel Xeon).", "Together these used 2.9 vCPU-hours."]}}